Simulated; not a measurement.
{"formula": "ZnSbF5", "space_group": "P2_1/c", "property": "Bader charges", "method": {"name": "r²SCAN, with Bader's analysis of the density", "program": "our DFT code", "known_error": "In our tests on over 100 crystals, our DFT code's and VASP's mean charges of an element differed by 0.01 e in the median, and by about 0.3 e at most, in perchlorates, where our DFT code's match a calculation with all the electrons."}, "notes": ["A Bader charge is not an oxidation state: in a salt it's usually smaller, and in an alloy it also counts how the atoms share the space.", "Our own script averages the atoms' charges, and gives any maximum of the density on a bond between two like atoms of a non-metal or metalloid to those atoms.", "The values leave out spin–orbit coupling.", "The remaining notes are on the crystal's structure and ground state.", "The gap of a halide in r²SCAN is typically 25 to 35% too narrow, by our tests."], "caution": "The crystal's structure or ground state is in some doubt; see the notes after the results.", "values": {"mean_charges_e": {"Zn": 1.54, "Sb": 2.28, "F": -0.76}, "mean_basin_volumes_Å3": {"Zn": 8.9, "Sb": 17.9, "F": 14.2}}, "structure": {"cell": {"a": 5.619, "b": 9.998, "c": 8.173, "beta": 121.73}, "sites": [["Zn", "4e", 0.0369, 0.0218, 0.3116], ["Sb", "4e", 0.4487, 0.7246, 0.6708], ["F", "4e", 0.1335, 0.6063, 0.039], ["F", "4e", 0.1982, 0.6799, 0.3926], ["F", "4e", 0.2088, 0.5679, 0.6816], ["F", "4e", 0.3111, 0.0825, 0.8497], ["F", "4e", 0.3515, 0.1484, 0.442]], "relaxed_in": "r²SCAN", "starting_structure": "a calculated one from the Alexandria database"}, "ground_state": {"method": "r²SCAN", "program": "our DFT code", "energy_above_hull_meV_per_atom": 35, "magnetic_order": "none"}, "notes_on_the_results": {"notes": ["The remaining notes are on the crystal's structure and ground state.", "Learned potentials relaxed some other structures of this formula and put them higher, and DFT didn't calculate them, so one may still be lower."]}, "run_times": {"this_property": ["Our DFT code, r²SCAN single point with Bader charges (28 atoms, 108 k-points): 20 s on 16 vCPUs (AMD EPYC)."]}}